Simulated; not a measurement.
{"formula": "AgGaP2Se6", "space_group": "P-31c", "property": "point defect", "of": {"defect": "Se vacancy"}, "method": {"name": "HSE06 supercell at one k-point, with the atoms held where r²SCAN+rVV10 left them after a search in PBEsol, and corrected for its size", "program": "VASP 6.6.1, with our DFT code for the band gap and the permittivities, and pydefect 0.10.1 for the correction", "known_error": "Seven anion vacancies' levels were 0.5 eV from measured ones on average."}, "notes": ["Charges from +2 to −2 were calculated, in a supercell of 60 atoms whose images lie 11.0 Å apart. There, at one mean-value k-point, away from Γ, VASP relaxed 14 defect structures with PBEsol, and then, with r²SCAN+rVV10, the best at each charge that the defect held. A relaxation stops, often at its first step in the second functional, once it is predicted to gain under 4 meV more in the first or 8 meV in the second, and that gain is counted. One that runs out of steps may have up to 50 meV left. The size correction (after Kumagai and Oba) uses a static permittivity of 6.4 to 18.6 by axis.", "The remaining notes are on the crystal's structure and ground state.", "A real form can lie above another if it is made at high pressure or temperature. DFT can also misrank two forms, as r²SCAN puts rutile above anatase, and hcp Co above bcc.", "r²SCAN+rVV10 puts Cu's and Ag's filled d levels too high, so such a compound's gap is typically 0.6 to 1.1 eV too narrow, and can close."], "caution": "The crystal's structure or ground state is in some doubt; see the notes after the results.", "structure": {"cell": {"a": 6.372, "c": 13.404}, "sites": [["Ag", "2c", "1/3", "2/3", 0.25], ["Ga", "2a", 0, 0, 0.25], ["P", "4f", "1/3", "2/3", 0.6665], ["Se", "12i", 0.0171, 0.32, 0.6222]], "relaxed_in": "r²SCAN+rVV10", "starting_structure": "a measured one from the Crystallography Open Database"}, "values": {"host_band_gap_eV": 1.36, "stable_charges": [0], "transition_levels": []}, "ground_state": {"method": "r²SCAN+rVV10", "program": "our DFT code", "energy_above_hull_meV_per_atom": 6, "magnetic_order": "none"}, "notes_on_the_results": {"notes": ["VASP then ran HSE06 on three of the defect's structures and on the perfect cell, with the atoms held. Those are the states that were stable in r²SCAN or might become so, and the hybrid hasn't tested any other charge. The valence-band top is the perfect cell's highest level, moved by r²SCAN's step from its k-point to the true top, and the gap of 1.4 eV is HSE06's by our DFT code.", "The defect is neutral at every Fermi level, with no level found in the gap. No positive state was found to be stable in the gap. No negative state was found to be stable in the gap (though the crossing (0/−1) lies only 0.48 eV inside the conduction band).", "Counting from the valence-band top, the study from r²SCAN+rVV10's energies, in the same gap, has no level in the gap.", "At a charge of 0, its nearest P (at first 2.20 Å away) moves about 0.3 Å inwards, and its nearest Ga (at first 2.62 Å away) moves about 0.45 Å outwards.", "The remaining notes are on the crystal's structure and ground state.", "The crystal lies 6 meV per atom above another structure of this formula, a measured one (COD 1509346) in space group Pbca."]}, "run_times": {"this_property": ["Our DFT code, r²SCAN single point, 2 runs (20 atoms): 14 s (32 k-points) and 25 s (108 k-points) on 4 vCPUs (AMD EPYC).", "Our DFT code, r²SCAN single point with band energies, 3 runs (20 atoms, 75 k-points): from 13 s (bands at 33 k-points) to 18 s (bands at 54 k-points) on 16 vCPUs (AMD EPYC), summing to 44 s.", "Our DFT code, HSE06 single point with band energies (20 atoms, 48 k-points, bands at 2 k-points): 2.4 min on 32 vCPUs (AMD EPYC).", "Our DFT code, r²SCAN single point with band energies (20 atoms, 48 k-points, bands at 4 k-points): 22 s on 4 vCPUs (AMD EPYC).", "Our DFT code, r²SCAN DFPT Γ-point phonons, permittivity and Born charges with their ground state (20 atoms, 75 k-points, 147-point k-mesh for the density and further k-points of its own for the field's response): 2.8 min on 16 vCPUs (AMD EPYC).", "pydefect, finite-size charge corrections, 15 runs: 2 to 3 s each on 4 vCPUs (AMD EPYC), summing to 40 s.", "Its runs, timed or not, include those on the perfect crystal, and the semilocal search for the defect's structures."]}}